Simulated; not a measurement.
{"formula": "RbRe3Br10", "space_group": "C2/m", "property": "relaxed structure and formation energy", "method": {"name": "r²SCAN+rVV10", "program": "our DFT code", "known_error": "On compounds with a large volume per atom in our tests, it missed measured formation enthalpies by 0.06 eV per atom and volumes by 1.7% on average. Its competing phases and elements may have used any of our builds. Put on one zero, their energies agreed within 0.13 meV per atom in nine of ten, but about one magnetic run in fifty ended in another state."}, "notes": ["A learned potential took the relaxation's first steps, and DFT finished it. No distortion of lower symmetry was looked for, except any that an order of spins or orbitals brings, so the crystal may be unstable against one.", "The values with spin–orbit coupling rest on a further run, with no atom moved. All the others leave it out. In our tests on six compounds, our DFT code and VASP differed by 0.01 eV per atom on average in the coupling's effect on the formation energy.", "The hull is built from a list of measured and predicted phases of these elements, in the same method. Most of those were relaxed by a learned potential and then loosely by DFT, which in a few left the potential's cell as it was.", "In our tests the cohesive energies of 22 transition metals missed by 0.4 eV per atom on average, and a compound carries its elements' errors in proportion.", "A label such as Re1 counts that element's sites, in the structure's order.", "The formation energy is relative to bcc Rb, hcp Re and solid Br₂.", "Our list of phases has no other structure of this formula, so none was compared."], "caution": "Some of these results are doubtful; see the notes after them.", "values": {"formation_energy_eV_per_atom": -0.668, "energy_above_hull_meV_per_atom": 18, "cohesive_energy_eV_per_atom": 3.5, "band_gap_eV": 1.04, "gap_is_direct": false, "least_direct_gap_eV": 1.05, "density_g_per_cm3": 5.89, "volume_Å3_per_atom": 29.05, "magnetic_order": "none", "formation_energy_with_spin_orbit_eV_per_atom": -0.652, "band_gap_with_spin_orbit_eV": 1.02, "least_direct_gap_with_spin_orbit_eV": 1.03, "dimensions_of_bonding": 3, "is_polar": false, "nearest_neighbours_Å": {"Re–Re": 2.42, "Re–Br": 2.43, "Rb–Br": 3.32}, "neighbours": {"Rb": "10 Br at 3.32 to 3.97 Å [2 more Br at 4.23 Å]", "Re1": "2 Re at 2.44 Å and 5 Br at 2.48 to 2.73 Å", "Re2": "2 Re at 2.42 and 2.44 Å and 5 Br (4 at 2.43 to 2.56 and 1 at 2.90 Å)", "Br1, Br2 and Br4": "1 Re at 2.48 to 2.73 Å and 2 Rb at 3.32 to 3.68 Å", "Br3": "2 Re at 2.55 Å (57° apart)", "Br5": "1 Re at 2.43 Å and 1 Rb at 3.37 Å", "Br6": "2 Re at 2.49 and 2.90 Å (104° apart)", "Br7": "2 Re at 2.56 Å (57° apart) and 1 Rb at 3.97 Å"}, "lowest_mixture_of_other_formulas": [{"formula": "ReBr3", "space_group": "R-3m", "share_of_atoms": 0.667, "formation_energy_eV_per_atom": -0.439, "structure_is_by_analogy": true}, {"formula": "Rb2ReBr6", "space_group": "Fm-3m", "share_of_atoms": 0.321, "formation_energy_eV_per_atom": -1.222, "structure_is_by_analogy": true}, {"formula": "Re", "share_of_atoms": 0.012}], "energy_above_that_mixture_meV_per_atom": 18}, "structure": {"cell": {"a": 14.576, "b": 10.967, "c": 10.185, "beta": 92.38}, "sites": [["Rb", "4g", 0, 0.2139, 0], ["Re", "4i", 0.2363, 0, 0.8147], ["Re", "8j", 0.2016, 0.3899, 0.3702], ["Br", "4i", 0.071, 0, 0.7447], ["Br", "4i", 0.1579, 0, 0.053], ["Br", "4i", 0.3588, 0, 0.4311], ["Br", "4i", 0.3732, 0, 0.9685], ["Br", "8j", 0.0446, 0.3442, 0.2952], ["Br", "8j", 0.1572, 0.1611, 0.4949], ["Br", "8j", 0.2361, 0.2331, 0.8197]], "relaxed_in": "r²SCAN+rVV10", "before_relaxation": {"source": "a calculated one from the Materials Project", "space_group": "C2/m", "cell": {"a": 15.065, "b": 10.971, "c": 10.57, "beta": 92.04}, "sites": [["Rb", "4g", 0, 0.2158, 0], ["Re", "4i", 0.237, 0, 0.8066], ["Re", "8j", 0.2017, 0.3892, 0.3725], ["Br", "4i", 0.0772, 0, 0.7403], ["Br", "4i", 0.1589, 0, 0.0369], ["Br", "4i", 0.3595, 0, 0.4367], ["Br", "4i", 0.3692, 0, 0.955], ["Br", "8j", 0.0502, 0.3417, 0.2994], ["Br", "8j", 0.1614, 0.1603, 0.4967], ["Br", "8j", 0.2372, 0.2337, 0.8116]]}}, "notes_on_the_results": {"notes": ["Through its 5 Br, Re1 shares corners with 2 Re (Re–Br–Re 57°). Through its 5 Br, Re2 shares an edge with 1 Re, and corners with 2 Re (Re–Br–Re 57°). That count leaves out Rb.", "The strongest bonds, judged by their lengths, form a three-dimensional network, which would be layers without the Re–Br bonds of 2.90 Å or more.", "No lower state came from starting with parallel or opposed spins.", "The band gap is indirect, from the zone-boundary point k = (0.5, 0.5, −0.5) to the zone-boundary point k = (1, 0, 0). The least direct gap lies at a point near k = (0.83, 0, 0.36). Here k is in the reciprocal axes of the conventional cell.", "At its size, the gap in r²SCAN+rVV10 is typically 20 to 40% too narrow, by our tests, and can be under half the real one."]}, "run_times": {"relaxation_and_ground_state": ["The learned potential PET-MAD, first guess at the structure, which DFT may not use (28 atoms): 12 s on 4 vCPUs (AMD EPYC).", "Our DFT code, r²SCAN+rVV10 single point, 3 runs (28 atoms): from 17 s (48 k-points) to 22 s (18 k-points, spin-polarised) on 16 vCPUs (AMD EPYC), summing to 57 s.", "Our DFT code, r²SCAN+rVV10 single point, 2 runs (28 atoms, 8 k-points): 17 s (light settings) and 19 s on 4 vCPUs (AMD EPYC).", "Our DFT code, r²SCAN+rVV10 relaxation (28 atoms, 18 k-points, 7 steps): 18 s on 16 vCPUs (AMD EPYC).", "Our DFT code, r²SCAN+rVV10 single point with band energies, 3 runs (28 atoms, 18 k-points): from 23 s (bands at 43 k-points) to 35 s (bands at 51 k-points) on 16 vCPUs (AMD EPYC), summing to 82 s.", "Our DFT code, r²SCAN+rVV10+SOC single point with band energies (28 atoms, 8 k-points, bands at 13 k-points): 29 s on 16 vCPUs (AMD EPYC).", "Together these used 53 vCPU-minutes."]}}